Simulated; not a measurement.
{"formula": "Cu2HgGeSe2S2", "space_group": "C2", "property": "electronic permittivity and Born charges", "method": {"name": "HSE06 perturbation theory, with the ions held, on the structure from r²SCAN", "program": "dft", "known_error": "In our tests of HSE06 on 19 crystals without moments, the electronic permittivity was typically 2% from the measured one, and at worst 35% too low."}, "notes": ["The structure's stability wasn't tested in HSE06.", "The remaining notes are on the crystal's structure and ground state.", "The ground state's two gaps alone don't show whether spin–orbit coupling has inverted the bands.", "r²SCAN puts Cu's and Ag's filled d levels too high, so such a compound's gap is typically 0.6 to 1.1 eV too narrow, and can close."], "caution": "Some of these results are doubtful; see the notes after them.", "values": {"electronic_permittivity": null, "refractive_index": null, "principal_refractive_indices": null, "birefringence": null, "reflectance_below_the_gap": null, "electronic_polarisability_Å3_per_formula_unit": null, "electronic_permittivity_tensor": null, "born_charges_e": null}, "structure": {"cell": {"a": 12.11, "b": 5.64, "c": 5.656, "beta": 117.1}, "sites": [["Cu", "4c", 0.2505, 0, 0.2803], ["Hg", "2a", 0, 0.5024, 0], ["Ge", "2b", 0, 0.0176, 0.5], ["Se", "4c", 0.1398, 0.7805, 0.8652], ["S", "4c", 0.1323, 0.234, 0.4036]], "relaxed_in": "r²SCAN", "starting_structure": "a calculated one from the Open Quantum Materials Database"}, "ground_state": {"method": "r²SCAN", "program": "dft", "energy_above_hull_meV_per_atom": 19, "magnetic_order": "none"}, "notes_on_the_results": {"notes": ["The numbers that follow are only as calculated, and are too unsure to count as results. The response to a field didn't converge with the k-points of our usual mesh, and no finer one was run.", "Electronic permittivity ε∞, with the ions held: 8.15 along b, and from 8.20 to 8.36 in the plane of a and c, with a mean of 8.24. Well below the gap and above the vibrations, the mean gives a refractive index of 2.870, and the birefringence is 0.036.", "Born charges in e, as means over directions: Cu +0.94 (principal values +0.75, +0.99 and +1.08), Hg +2.81 (principal values +2.26, +3.09 and +3.09), Ge +2.81, Se −1.73 (principal values −2.51, −1.57 and −1.11), S −2.02 (principal values −3.05, −1.80 and −1.22).", "Where the gap without exact exchange is narrow or closed, as it is here, HSE06's electronic permittivity can be far off.", "Spin–orbit coupling may invert the bands, and these values, which leave it out, could then be far off."]}, "run_times": {"this_property": ["HSE06 single point (8 atoms, 48 k-points): 20 s on 16 vCPUs (AMD EPYC).", "HSE06 DFPT permittivity and Born charges with their ground state (8 atoms, 48 k-points): 16 min on 16 vCPUs (AMD EPYC).", "Together these used 4.3 vCPU-hours."]}}